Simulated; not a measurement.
{"formula": "LaIrGe3", "space_group": "I4mm", "property": "surface energy and work function", "of": {"face": "(1 0 1)", "terminations": ["half a plane of La, with Ge at 0.96 Å beneath it as cut", "half a plane of La, with Ge at 1.07 Å beneath it as cut"]}, "method": {"name": "r²SCAN on a slab", "program": "dft", "known_error": "In our r²SCAN tests, work functions were 0.2 eV too low on average and up to 0.7 (37 faces of 16 crystals), and five elements' mean surface energies within 21% of measurement; compounds' are untested."}, "notes": ["The surface stress is rough: in our test on one face of a metal, it went from 0.8 to 1.9 N/m with the mesh and the thickness.", "The cut leaves half of one plane on each side, and a face that ends in a whole plane can have very different values.", "The cut breaks 24.4 La–Ge (3.24 to 3.47 Å), 10.2 La–Ir (3.43 to 3.54 Å), 4.1 Ge–Ge (2.74 Å) and 4.1 Ir–Ge (2.46 Å) bonds per nm², for the two new faces together.", "The slab's two sides differ, so its energy and stress are their means, and any pair of numbers is in the order of the terminations.", "The slab is bare and stoichiometric. A learned potential (PET-OMat) chose its cut and starting positions, from which r²SCAN relaxed it, with its middle held. A reconstruction may have been missed, and no other thickness was tried.", "The values leave out spin–orbit coupling."], "values": {"mean_surface_energy_J_per_m2": 1.18, "work_function_eV": [3.21, 3.0], "mean_tensile_surface_stress_averaged_over_directions_N_per_m": 1.6, "outer_atoms_move_out_from_slab_middle_A": [{"La": -0.34}, {"La": -0.5}]}, "structure": {"cell": {"a": 4.452, "c": 10.092}, "sites": [["La", "2a", 0, 0, 0], ["Ir", "2a", 0, 0, 0.3397], ["Ge", "2a", 0, 0, 0.5781], ["Ge", "4b", 0, 0.5, 0.2365]], "relaxed_in": "r²SCAN", "starting_structure": "a calculated one from the Materials Project", "slab": {"atoms": 40, "thickness_A": 16.3, "surface_cell": {"a": 5.95, "b": 8.66, "gamma": 107.6}}}, "ground_state": {"method": "r²SCAN", "program": "dft", "energy_above_hull_meV_per_atom": 0, "magnetic_order": "none"}, "notes_on_the_results": {"notes": ["Another cut of this face gives 1.19 J/m², as the mean of its two sides."]}, "run_times": {"this_property": ["The learned potential PET-OMat, first guess at the structure, which DFT may not use (5 atoms): 11 s on 4 vCPUs (AMD EPYC).", "The learned potential PET-OMat, screening and relaxations of candidate slabs, 3 runs (at most 112 atoms): from 27 s (1 face) to 1.9 min (12 faces) on 16 vCPUs (AMD EPYC), summing to 3.1 min.", "r²SCAN relaxation in a fixed cell, 5 runs (cell with vacuum): from 16 s (15 atoms, 81 k-points, 5 steps) to 2.5 min (40 atoms, 35 k-points, 7 steps) on 16 vCPUs (AMD EPYC), summing to 6.3 min.", "r²SCAN single point, 6 runs: from 27 s (10 atoms, 1,053 k-points) to 2.7 min (40 atoms, 70 k-points, cell with vacuum) on 16 vCPUs (AMD EPYC), summing to 7.2 min.", "r²SCAN single point, 4 runs: from 27 s (5 atoms, 13×13×13 k-mesh) to 2.1 min (5 atoms, 2,340 k-points) on 4 vCPUs, summing to 5.4 min.", "Together these used 4.8 vCPU-hours.", "These runs were for 5 cuts of its faces together."]}}